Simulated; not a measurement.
{"formula": "ZrGe", "space_group": "Pnma", "property": "vacancy", "of": {"defect": "Ge vacancy", "charge": 0}, "method": {"name": "r²SCAN supercell, relaxed in a fixed cell", "program": "dft", "known_error": "In 25 pure metals the vacancy's energy was 0.3 eV from the measured one on average and up to 1.1 eV off; no alloy or metallic compound was checked, and of magnetic compounds only two oxides, whose O vacancies were 0.3 and 0.9 eV too high."}, "notes": ["It is in a supercell of 48 atoms that repeats every 9.7 Å.", "In the compound the chemical potential of Ge is at most its element's, and wherever it is lower, the vacancy costs less by as much."], "values": {"formation_energy_with_its_atom_put_in_its_element_eV": 2.5, "the_same_with_no_atom_moved_eV": 2.7, "element_as": "Ge (space group Fd-3m)", "change_of_net_moment_muB": 0.0}, "structure": {"cell": {"a": 7.102, "b": 3.916, "c": 5.408}, "sites": [["Zr", "4c", 0.1773, 0.25, 0.1314], ["Ge", "4c", 0.0476, 0.25, 0.6532]], "relaxed_in": "r²SCAN", "starting_structure": "a calculated one from the Materials Project"}, "ground_state": {"method": "r²SCAN", "program": "dft", "energy_above_hull_meV_per_atom": 0, "magnetic_order": "none"}, "notes_on_the_results": {"notes": ["Relaxing moves the nearest atoms: 2 Ge by 0.15 Å inwards on average; 7 Zr by under 0.01 Å on average.", "A learned potential (PET-OMat) gave DFT its first guess, and found no other low minimum by pushing the atoms around this vacancy."]}, "run_times": {"this_property": ["The learned potential PET-OMat, relaxations of a supercell with a vacancy (47 atoms, 1 defect position): 21 s on 16 vCPUs (Intel Xeon).", "r²SCAN relaxation in a fixed cell, 2 runs (18 k-points): 4.4 min (47 atoms, 4 steps) and 4.5 min (48 atoms, 3 steps) on 16 vCPUs.", "r²SCAN single point, 5 runs: from 44 s (8 atoms, 1,080 k-points) to 21 min (47 atoms, 180 k-points) on 16 vCPUs (AMD EPYC), summing to 34 min.", "r²SCAN single point (8 atoms, 108 k-points): 10 s on 4 vCPUs (AMD EPYC).", "Together these used 11 vCPU-hours.", "Its runs, timed or not, include those on the perfect crystal, but not any shared ones behind its element's energy."]}}